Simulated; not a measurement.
{"formula": "CaMg5Bi4", "space_group": "P-3m1", "property": "electric field gradients and quadrupole couplings", "method": {"name": "r²SCAN+rVV10", "program": "dft", "known_error": "In our tests on 74 crystals, 83 quadrupole couplings of various elements lay typically 10% from the measured ones, and within 25% four times in five, though small ones can be far off."}, "notes": ["The gradients are for atoms at rest. Vzz is the tensor's principal value of largest size. A coupling is the size of eQVzz/h, for the isotope's tabulated quadrupole moment Q (Stone, IAEA, INDC(NDS)-0833, 2021, and for Bi arXiv:2503.19488). A site's number counts its element's sites in the structure's order. The gradients are calculated with harder PAW data than usual, which can change the gradients at elements other than Bi by about a tenth.", "Spin–orbit coupling is left out, which can move the gradients at and beside Bi. In our tests it moved some heavy elements' by next to nothing, and Bi's in Bi₂Se₃ by over half.", "The remaining notes are on the crystal's structure and ground state.", "Without spin–orbit coupling, the gap in r²SCAN+rVV10 of a compound of Pb, Bi or Po can be far wider than the real one, as it is in PbTe and Bi₂Te₃.", "With spin–orbit coupling a gap in r²SCAN+rVV10 is usually too narrow, so it needn't be nearer the real one than the gap without."], "structure": {"cell": {"a": 4.69, "c": 15.036}, "sites": [["Ca", "1a", 0, 0, 0], ["Mg", "1b", 0, 0, 0.5], ["Mg", "2d", "1/3", "2/3", 0.1919], ["Mg", "2d", "1/3", "2/3", 0.6795], ["Bi", "2d", "1/3", "2/3", 0.3911], ["Bi", "2d", "1/3", "2/3", 0.8766]], "relaxed_in": "r²SCAN+rVV10", "starting_structure": "a calculated one, made by putting other elements into a structure from the Materials Project or the Crystallography Open Database and relaxing it with the learned potential PET-OMat"}, "values": {"sites": {"Ca": {"Vzz_1e21_V_per_m2": -0.061, "asymmetry": 0.0, "isotope": "43Ca", "quadrupole_coupling_size_MHz": 0.06, "highest_NQR_line_MHz": 0.013}, "Mg1": {"Vzz_1e21_V_per_m2": 0.149, "asymmetry": 0.0, "isotope": "25Mg", "quadrupole_coupling_size_MHz": 0.715, "highest_NQR_line_MHz": 0.215}, "Mg2": {"Vzz_1e21_V_per_m2": -0.046, "asymmetry": 0.0, "isotope": "25Mg", "quadrupole_coupling_size_MHz": 0.223, "highest_NQR_line_MHz": 0.067}, "Mg3": {"Vzz_1e21_V_per_m2": 0.0}, "Bi1": {"Vzz_1e21_V_per_m2": 7.1, "asymmetry": 0.0, "Vzz_axis": "along c (towards a neighbouring Mg)", "isotope": "209Bi", "quadrupole_coupling_size_MHz": 72.5, "highest_NQR_line_MHz": 12.1}, "Bi2": {"Vzz_1e21_V_per_m2": 8.07, "asymmetry": 0.0, "Vzz_axis": "along c (towards a neighbouring Mg)", "isotope": "209Bi", "quadrupole_coupling_size_MHz": 82.3, "highest_NQR_line_MHz": 13.7}}}, "ground_state": {"method": "r²SCAN+rVV10", "program": "dft", "energy_above_hull_meV_per_atom": 1, "magnetic_order": "none"}, "notes_on_the_results": {"notes": ["By Löwdin's projections, Bi1's p orbital along the axis of Vzz holds 1.60 electrons, and the two across it 1.65 each on average; Bi2's p orbital along the axis of Vzz holds 1.55 electrons, and the two across it 1.58 each on average. These counts move charge from anions to cations, so they compare only between sites with like neighbours, and to about 0.03 electron. In our tests an imbalance of under 0.2 electron followed the gradient poorly.", "At Mg3, Vzz is under 0.005 in size, and is counted as zero."]}, "run_times": {"this_property": ["r²SCAN+rVV10 single point with electric field gradients (10 atoms, 192 k-points, 800 eV cutoff): 37 s on 4 vCPUs (AMD EPYC).", "r²SCAN+rVV10 single point (10 atoms, 192 k-points): 22 s on 4 vCPUs (AMD EPYC).", "Together these used 3.9 vCPU-minutes."]}}